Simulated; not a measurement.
{"formula": "Cu3N", "space_group": "Pm-3m", "property": "relaxed structure and ground state", "method": {"name": "r²SCAN", "program": "VASP 6.6.1", "in_general": "The crystal is relaxed with density functional theory in VASP, a plane-wave PAW code, using r²SCAN, a meta-GGA functional, with spin. DFT starts from a learned potential's guess (PET-MAD or PET-OMat) where that lies near the starting structure, and from the starting structure too where the guess goes far. A few collinear magnetic orders are tried wherever a moment survives, and the relaxation keeps the starting symmetry unless such an order lowers it. All this is at 0 K, for perfectly ordered crystals, without zero-point energy, spin–orbit coupling, a Hubbard U or long-range dispersion forces. VASP gives the energies, forces and stresses, and our own optimiser moves the atoms and the cell, with the stress corrected for the finite cutoff."}, "values": {"volume_Å3_per_atom": 13.56, "density_g_per_cm3": 6.27, "formation_energy_eV_per_atom": 0.232, "cohesive_energy_eV_per_atom": 3.88, "band_gap_eV": 0.24, "least_direct_gap_eV": 0.82, "magnetic_order": "none"}, "structure": {"cell": {"a": 3.785}, "sites": [["Cu", "3c", 0, 0.5, 0.5], ["N", "1b", 0.5, 0.5, 0.5]], "relaxed_in": "r²SCAN", "starting_structure": "a measured one from the Crystallography Open Database", "before_relaxation": {"space_group": "Pm-3m", "cell": {"a": 3.814}, "sites": [["Cu", "3c", 0, 0.5, 0.5], ["N", "1b", 0.5, 0.5, 0.5]]}}, "measured": ["Measured at an unlisted temperature: a = 3.814 Å (Zachwieja and Jacobs, Journal of the Less-Common Metals 161, 175, 1990; COD 1536894). The relaxed volume is 2.3% smaller."], "notes_on_the_results": {"notes": ["Relaxed Cu₃N: space group Pm-3m, 4 atoms in the primitive cell, 13.56 Å³ per atom, 6.27 g/cm³", "Neighbours: Cu has 2 N at 1.89 Å (180° apart) and 8 Cu at 2.68 Å. N has 6 Cu at 1.89 Å [NCu₆ octahedron].", "Formation energy: 0.232 eV per atom, from fcc Cu (space group Fm-3m) and N₂ molecules.", "Magnetism: no moments survive from a start with parallel spins.", "Band gap (r²SCAN): 0.24 eV, indirect, from R to M. The least direct gap is 0.82 eV, at a point near k = (0.5, 0.5, 0.25). Here k is in the reciprocal axes of the conventional cell."]}, "run_times": {"this_calculation": ["VASP, r²SCAN single point, 2 runs (4 atoms): 20 s (5×5×5 k-mesh, spin-polarised, light settings) and 22 s (500 k-points) on 4 vCPUs (AMD EPYC).", "The learned potential PET-OMat, finite-difference Hessian to precondition DFT's relaxation (4 atoms): 7 s on 4 vCPUs (Intel Xeon).", "VASP, r²SCAN relaxation (4 atoms, 5×5×5 k-mesh, 2 steps): 31 s on 4 vCPUs (AMD EPYC).", "VASP, r²SCAN single point with band energies (4 atoms, 500 k-points, bands at 99 k-points): 48 s on 4 vCPUs (AMD EPYC).", "Together these used 8.5 vCPU-minutes."]}}